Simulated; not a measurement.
{"film": "Rh", "face": "Rh(111)", "precursor": "RhCl3", "co_reactants": ["O2"], "about": "A calculated cycle of thermal atomic layer deposition (ALD), in growth on one face of the film itself, so it says nothing of nucleation on another material. Its values are calculated, and use a measurement only where they say so. The precursor and the process may never have been tried, and volatility wasn't calculated. * marks an adsorbed species, (g) a gas and (s) a solid. Formulas show which atoms are joined, and no multiple bonds.", "caveat": "In rev-vdW-DF2's tests of this slab with Cl, CO and an adatom, a finer k-mesh than the energies' moved an energy of adsorption by up to 0.01 eV (0.6%), a wider cell (where the site was the same) by 0.04 eV (2.1%), and more held layers by 0.06 eV (3.0%), where the percentages are of those energies' mean size. The clean slab has no moment in rev-vdW-DF2, but r²SCAN+rVV10 has a magnetic state that is 3 meV an atom lower, which isn't used.", "series": ["Thermal ALD on Rh(111) with O2, in which the metal's precursor changes", "Thermal ALD on Rh(111) from RhCl3, in which the co-reactant changes", "Thermal ALD from RhCl3 and O2, in which the film or its face changes"], "conditions": "RhCl3 at 10 Pa for 2 s, then O2 at 100 Pa for 10 s, each followed by 5 s in vacuum. Single RhCl3 units are in equilibrium with larger molecules, which are taken to land as such units with no barrier.", "method": {"slab": "The slab was cut from the crystal at rev-vdW-DF2's lattice (a = 3.811 Å), and is 6.6 Å thick, with its lowest 50% of atoms held.", "dft": "Plane-wave PAW DFT in our DFT code. Each adsorbed fragment and each step was calculated alone on a slab about 11 to 14 Å wide. Learned potentials proposed poses and paths, and rev-vdW-DF2 gave the structures and the adsorbates' harmonic vibrations. r²SCAN+rVV10, optB88-vdW and RPBE are single points on those. optB88-vdW is close kin to rev-vdW-DF2, so their agreement shows little. RPBE has no dispersion, and can leave a molecule unbound on those structures, which acts as a false barrier to its landing, so its kinetics means little for bulky precursors.", "network": "The steps were listed by rule: the loss of each ligand, the scissions of small fragments, chosen transfers of H and of ligands, and the ways to volatile products. A step outside that list may be faster. A metal complex or silane that any of our cycles doses is taken only in the pose in which it lands, even where a step makes it on the face. Some have a form that is lower by 0.2 to about 2 eV, so such a step can be far too slow.", "rates": "Harmonic transition-state theory, on the adsorbates' own modes less a saddle's lowest, with those under 50 cm⁻¹ raised to that, and ideal gases with their full entropy. There's no tunnelling, and equivalent paths count once. Diffusion and a molecule's landing in its adsorbed state are assumed to have no barrier. An atom joins or leaves a solid, with no barrier, as a bare adatom. On a flat face a lone one usually lies well above the solid, so the last ligand may leave more easily at a real step or island. A metal atom can also do so with one of the face's O, as at a kink, and in a further run with one halogen. Either can give etching, which may or may not be real. Where DFT's layers of a compound film's own elements, or of Al or Zn, gather into islands, atoms also pass straight between those and the solids, which can speed etching as well as growth, though a step's values are a lone adatom's. Other atoms first have to leave theirs.", "simulation": "Our own mean-field rate equations, with 15 sites a nm² and nothing fitted to measurements, ran from the clean face for up to 100 cycles. Residues can go on building up for thousands, so even a growth that isn't marked as still changing may later fall, or stop. By-products never return, one with a metal, Si or B but no C or H leaves no faster than its vapour pressure in that functional allows (where it isn't also a reactant, and the calculated solids and 100 Pa of O2 can make it up; RPBE's is often many powers of ten above the others', and can give false etching), and the face keeps its structure. In a cycle, residues stay on top and block the face, and a solid that their chemical potentials favour is only noted. The precursor was also run by itself, on the steps that all its cycles on this face share, and once more with its metal's carbides, nitrides, oxides and phosphides free to grow and one atomic layer of the film within reach. Any carbon of its own can also become graphite, with no barrier, in a third such run, and in no other. In those three its own O, and its N except on a nitride, are crowded as its other fragments are. No other solid has a surface of its own, so the model can miss the growth of an oxide that ends a real window. The cycles ended sooner only where they repeated exactly, or were very slow to integrate. Any others are marked as still changing if their deposit varied by over 5% plus 0.005 atoms a nm² in the last 30, unless they swing. A swing's mean can depend on the time steps. Bare foreign adatoms that are under 1e-20 a site name no solid, unless the face also holds islands of them, or bare carbon chains.", "crowding": "A fragment's binding weakens as in DFT's layers of it, or of one with the same two or more atoms other than H, and steeply beyond the densest, which a small cell can make too sharp for a large ligand. Any other, and NH3, is raised by the layer's spreading pressure times its van der Waals footprint, and if it's volatile by at most its binding. Any attraction in DFT's layers is left out, unless single atoms gather into islands. A gas with a calculated vapour pressure counts as volatile above 1e-4 Pa, a sharp switch that can itself start or stop the growth. Only this cycle's own layers lend their curves, so another cycle on this face may crowd the same fragment differently. A molecule that may lie on top of the layer takes almost no room, so one that evaporates slowly can pile up past a layer. A metal complex's saddle is raised as its reactants are, and any other by the mean of its two sides. There are no hydrogen bonds between unlike species, so NH3 and H2O are hindered too much. In 5678 of our rev-vdW-DF2 calculations of a fragment or a saddle in a layer of another, made after this rule was chosen, the mean rise was 0.52 eV, and 0.80 eV by this rule, whose mean error was 0.50 eV (77% of the rises' mean size). 40% of those layers were of O, CO, Cl or F, and 75% on pure metals. A full layer can jam, since a step's products need their whole size in it, which can give a false lack of growth. Growth can be very sensitive to those sizes: making one residue 7% smaller cut one cycle's a hundredfold, and giving fragments that differ only in H their own sizes, in place of one, moved some onsets by over 200 K, in several functionals alike. The model also assumes that H crowds only H, that bare metal atoms crowd only each other, that a co-reactant's own O, N, halogen, Si, B, Al or Zn species crowd only each other (but for O beside a halide or oxide precursor), and that all the rest crowd each other. In DFT's layers those groups do crowd each other. The assumption stands in for a real layer's defects and for reactions on top of it, so the groups' amounts can add up to more than a real face holds. One further run has a single group."}, "checks_against_measurements": ["This model missed our pass mark against published processes (70% of each outcome right, and temperatures within 50 K, better than guessing their median and 75% in order). So did an earlier version, whose cases guided its changes. It ran at its own doses, on flat faces, and is fitted to no case, but wasn't built blind to any. Growth counted, self-limited or not, at any temperature that the paper tried, unless one foreign solid stayed favoured. The figures are rev-vdW-DF2's. Its new cases are too few for a pass. Of 6 processes that grew the metal, it grew it in 3, but all of those are just old cases with one more dose. In 6 that grew an oxide or a nitride, it grew no metal, but nothing else either. For 7 precursors, its temperatures of decomposition were a mean 219 K from the published ones (42% of the absolute temperature; +162 K with its sign), or 120 K (23%; +40 K) if their carbon can become graphite, against 85 K for guessing their median. Many of the published ones are only upper bounds, and one is disputed. On the old cases, which are no test of the changes, it grew the metal in 19 of the 24 that did (RPBE in 4, and rev-vdW-DF2 in 2 if every adsorbate crowds every other), and wrongly in 3 of the 11 that didn't. It was off by 78 K (16%; +58 K) in 18 lowest reported temperatures of growth, against 47 K for guessing, and by 267 K (50%; +255 K) in 8 of decomposition, or 126 K (24%; +37 K) with graphite, against 86 K. Temperatures outside 50 to 650 °C count as those ends, and without graphite 9 of the 15 precursors didn't decompose below 650 °C. Most of the processes that grew the metal burn the ligands of Ru, Rh or Ir, and none confirms the model's growth from a chloride, or of a silicide or an aluminide.", "Against the tabulated enthalpies of 26 whole reactions of 12 precursors (halides, carbonyls and RuO₄), for each molecule of precursor, the mean absolute error was 1.57 eV (47% of the mean size) in rev-vdW-DF2, 1.59 (47%) in r²SCAN+rVV10, 1.94 (57%) in optB88-vdW and 1.76 (52%) in RPBE. Every one was too far uphill in every method, so the methods' spread doesn't show this error. VASP repeated three of them in all but RPBE, and was a further 0.05 to 0.36 eV uphill (2% to 13% of the error). In rev-vdW-DF2, 93 differences between them of over 0.3 eV (5.1 on average) were 15% off, and 95% had the right sign. So rev-vdW-DF2 missed our pass mark (0.5 eV and 15%). For 3 that burn two precursors' ligands, the mean absolute error was 5.53 eV (8.9% of the mean size) in rev-vdW-DF2, 4.46 (7.1%) in r²SCAN+rVV10, 5.67 (9.1%) in optB88-vdW and 4.88 (7.8%) in RPBE. So rev-vdW-DF2 missed our pass mark (the same).", "Against 15 barriers of small molecules on Ru, Rh, Ir and NiAl, derived from measurements (three are those of functionals that match molecular beams, one of them RPBE), the mean absolute error was 0.41 eV (46% of the mean size) in rev-vdW-DF2, 0.50 (55%) in r²SCAN+rVV10, 0.35 (39%) in optB88-vdW and 0.16 (18%) in RPBE. On average rev-vdW-DF2 put the 7 from the gas 0.56 eV (77%) too low, the 5 splittings on the surface 0.29 eV (31%) too low and the 3 recombinations 0.28 eV (22%) too high. In rev-vdW-DF2, 29 differences between them of over 0.2 eV (0.87 on average) were 58% off, and 86% had the right sign. So rev-vdW-DF2 missed our pass mark (0.2 eV and 25%, with differences under 50% off and 85% right in sign). RPBE met it. Trends between faces are barely tested. No measured case had a halogen, a precursor or a large ligand, or was on Mo or a silicide.", "Against 9 binding energies of H, O and small molecules on Ru, Rh and Ir, derived from measurements, the mean absolute error was 0.33 eV (29% of the mean size) in rev-vdW-DF2, 0.49 (43%) in r²SCAN+rVV10, 0.33 (29%) in optB88-vdW and 0.29 (25%) in RPBE. In rev-vdW-DF2, all of them were too strong. RPBE's error is mostly that of NH₃ and two alkanes, which it binds too weakly or not at all. In rev-vdW-DF2, 7 differences between them of over 0.2 eV (0.61 on average) were 25% off, and 100% had the right sign. So rev-vdW-DF2 missed our pass mark (0.2 eV and 25%, with differences under 50% off and 85% right in sign). Trends between faces are barely tested. No measured case had a halogen, a precursor or a large ligand, or was on Mo or a compound."], "this_network": {"fragments": 10, "steps": {"with a saddle": 6, "dropped, since a fragment of theirs falls apart by itself": 1}, "layers": 2}, "how_steps_are_given": "Each functional's list is the reaction energy and the barrier (electronic, in eV), and log10 of the rate constant per second at 200, 300 and 400 °C. All are for the bare face, and count from reactants that lie apart, so crowding changes them. A rate is the constant times each reactant's coverage, and a landing's is for one site at its dose's pressure. The bonds and the prefactor are rev-vdW-DF2's, and the prefactor goes with the electronic barrier at 300 °C. The lists of fastest steps rank only scissions, chosen transfers and desorption, and not additions or most other reverse steps, which may be faster.", "cycle": {"simulation": "rev-vdW-DF2's at 375 °C", "outcome": "unlimited growth, with solid RhO2 favoured", "its last cycle's balance for each Rh atom, to two figures, without traces but with side reactions, which an endless supply of gas can make huge": "0.46 [RhCl3]2(g) + 0.082 RhCl3(g) → Rh(s) + 1.5 Cl2(g)", "doubt": "For its gases to leave at 375 °C, the model's crowding has to weaken their binding: Cl2's by at least 2.1 eV. On a real face they may stay, or react in another way.", "route": "One closed route along that cycle's net flows, for one unit of Rh. Others run beside it, so its net reaction needn't be the balance. On balance this route takes up no O2.", "net": {"reaction": "1/2 [RhCl3]2(g) → Rh(s) + 3/2 Cl2(g)", "electronic energy, and free energy at 200, 300 and 400 °C with each gas at 1 bar, in eV": {"rev-vdW-DF2": [0.88, 0.34, 0.24, 0.14], "r²SCAN+rVV10": [1.26, 0.71, 0.61, 0.51], "optB88-vdW": [1.01, 0.47, 0.37, 0.27], "RPBE": [1.12, 0.58, 0.48, 0.37]}, "agreement": "The functionals agree on the sign at 300 °C, where they differ by up to 0.37 eV, or 87% of its mean size.", "by_other_methods": {"about": "Enthalpy at 298 K, partly from measurement. The gases and the solid's free atoms are in each method, in Gaussians, with rev-vdW-DF2's vibrations. The atoms condense by their elements' measured enthalpies of sublimation (CRC Handbook, 2000), and a compound forms from its elements in rev-vdW-DF2. It has no spin–orbit coupling, whose lowering of a heavy atom would put deposition further downhill. No rate or simulation uses it. Against the tabulated enthalpies of 12 reductions of gaseous halides and oxides by H₂, the mean absolute error was 0.46 eV (20% of the mean size) in ωB97M-V, 0.55 (23%) in ωB97M(2) and 0.35 (15%) in CCSD(T). So ωB97M-V missed our pass mark (0.5 eV and 15%). On the 26 reactions by which the slabs' methods were checked, the mean absolute error was 0.72 eV (21% of the mean size) in ωB97M-V, 0.85 (25%) in ωB97M(2) and 0.32 (9.4%) in CCSD(T). On the 3 that burn ligands, the mean absolute error was 1.68 eV (2.7% of the mean size) in ωB97M-V, 1.68 (2.7%) in ωB97M(2) and 0.32 (2.1%) in CCSD(T) (on the 1 that gave a value). No scored case had Rh or Ir.", "enthalpy_at_25_°C_eV": {"CCSD(T)": 0.45, "ωB97M-V": 0.31, "ωB97M(2)": 0.72}}}, "doses": [{"dose": "RhCl3", "sum": "1/2 [RhCl3]2(g) → Rh(s) + 3/2 Cl2(g)", "steps": [{"step": "[RhCl3]2(g) → 2 RhCl3*", "times": "1/2", "rev-vdW-DF2": [-7.93, 0.0, 3.6, 3.5, 3.3], "r²SCAN+rVV10": [-8.68, 0.0, 3.6, 3.5, 3.4], "optB88-vdW": [-7.87, 0.0, 3.6, 3.5, 3.3], "RPBE": [-4.94, 0.0, 2.7, 0.6, -0.9]}, {"step": "RhCl3* → RhCl2* + Cl*, with no saddle by assumption", "note": "Many starts of RhCl3* fell apart as they relaxed on the learned potential PET-MAD, so the simulation lets it split and rejoin with no saddle, beside any path that has one. DFT didn't test that.", "reaction_energy_eV": {"rev-vdW-DF2": -0.32, "r²SCAN+rVV10": -0.42, "optB88-vdW": -0.25, "RPBE": -0.26}}, {"step": "RhCl2* → RhCl* + Cl*", "rev-vdW-DF2": [0.17, 0.32, 9.2, 9.8, 10.2], "r²SCAN+rVV10": [0.16, 0.32, 9.2, 9.8, 10.2], "optB88-vdW": [0.18, 0.31, 9.3, 9.9, 10.3], "RPBE": [0.17, 0.29, 9.5, 10.1, 10.5], "bonds_at_the_saddle": "Rh–Cl 3.07 Å", "log10_prefactor": 12.6}, {"step": "RhCl* → Rh* + Cl*", "rev-vdW-DF2": [-0.02, 0.23, 10.1, 10.5, 10.8], "r²SCAN+rVV10": [-0.03, 0.24, 10.0, 10.4, 10.8], "optB88-vdW": [0.03, 0.26, 9.7, 10.2, 10.6], "RPBE": [0.07, 0.32, 9.2, 9.7, 10.2], "bonds_at_the_saddle": "Rh–Cl 2.86 Å", "log10_prefactor": 12.5}, {"step": "2 Cl* → Cl2(g)", "times": "3/2", "note": "No minimum was found for Cl2*, whose pieces stand for it.", "rev-vdW-DF2": [4.38, 4.38, -30.0, -22.0, -16.4], "r²SCAN+rVV10": [5.01, 5.01, -36.7, -27.6, -21.2], "optB88-vdW": [4.31, 4.31, -29.2, -21.4, -15.9], "RPBE": [3.31, 3.31, -18.7, -12.7, -8.5], "log10_prefactor": 16.4}, {"step": "Rh* → Rh(s)", "reaction_energy_eV": {"rev-vdW-DF2": -1.55, "r²SCAN+rVV10": -1.62, "optB88-vdW": -1.47, "RPBE": -1.36}}]}]}, "competing_reactions": {"fastest_steps_of_each_reactant_and_ligand": {"RhCl3*": [{"step": "RhCl3* → RhCl2* + Cl*, with no saddle by assumption", "values": "as above"}, {"step": "RhCl3* → RhCl2* + Cl*", "rev-vdW-DF2": [-0.32, 0.36, 7.6, 8.3, 8.8], "r²SCAN+rVV10": [-0.42, 0.28, 8.5, 9.1, 9.4], "optB88-vdW": [-0.25, 0.37, 7.6, 8.2, 8.7], "RPBE": [-0.26, 0.42, 7.0, 7.8, 8.4], "bonds_at_the_saddle": "Rh–Cl 2.40 Å", "log10_prefactor": 11.5}, {"step": "RhCl3* → RhCl3(g)", "rev-vdW-DF2": [4.92, 4.92, -34.0, -25.0, -18.8], "r²SCAN+rVV10": [5.32, 5.32, -38.2, -28.5, -21.7], "optB88-vdW": [4.88, 4.88, -33.6, -24.7, -18.5], "RPBE": [3.1, 3.1, -14.5, -9.0, -5.1], "log10_prefactor": 18.2}], "O2*": [{"step": "O2* → 2 O*", "rev-vdW-DF2": [-2.72, 0.09, 12.3, 12.4, 12.5], "r²SCAN+rVV10": [-2.93, 0.15, 11.6, 11.9, 12.0], "optB88-vdW": [-2.72, 0.08, 12.4, 12.5, 12.6], "RPBE": [-2.58, 0.11, 12.0, 12.2, 12.3], "bonds_at_the_saddle": "O–O 1.65 Å", "log10_prefactor": 13.2}, {"step": "O2* → O2(g)", "rev-vdW-DF2": [1.7, 1.7, -1.0, 2.1, 4.2], "r²SCAN+rVV10": [1.71, 1.71, -1.1, 2.0, 4.1], "optB88-vdW": [1.73, 1.73, -1.3, 1.8, 3.9], "RPBE": [0.92, 0.92, 7.3, 8.9, 10.0], "log10_prefactor": 17.0}]}, "the_precursor_alone": {"about": "One dose and purge of the precursor on the clean face at 400 °C, in rev-vdW-DF2's simulation.", "gases_given_off_less_taken_up_per_nm2": {"Cl2(g)": 120, "[RhCl3]2(g)": -34, "RhCl3(g)": -18, "Cl(g)": 0.0066}, "left_on_each_nm2": {"Cl*": 7.1}, "doubt": "For its gases to leave at 400 °C, the model's crowding has to weaken their binding: Cl2's by at least 2.1 eV. On a real face they may stay, or react in another way.", "one_of_its_routes": "[RhCl3]2(g) → 2 Rh(s) + 3 Cl2(g)", "steps": [{"step": "[RhCl3]2(g) → 2 RhCl3*", "values": "as above"}, {"step": "RhCl3* → RhCl2* + Cl*, with no saddle by assumption", "times": "2", "values": "as above"}, {"step": "RhCl2* → RhCl* + Cl*", "times": "2", "values": "as above"}, {"step": "RhCl* → Rh* + Cl*", "times": "2", "values": "as above"}, {"step": "2 Cl* → Cl2(g)", "times": "3", "values": "as above"}, {"step": "Rh* → Rh(s)", "times": "2", "values": "as above"}]}, "by_thermodynamics": {"about": "Each reactant's most favourable overall reaction by itself or with the film, whatever its rate, among the calculated solids and this network's gases, by rev-vdW-DF2's free energy at 300 °C.", "RhCl3": "none", "O2": {"reaction": "Rh(s) + O2(g) → RhO2(s)", "electronic energy, and free energy at 200, 300 and 400 °C with each gas at 1 bar, in eV": {"rev-vdW-DF2": [-2.83, -1.84, -1.65, -1.45], "r²SCAN+rVV10": [-3.03, -2.04, -1.85, -1.66], "optB88-vdW": [-3.05, -2.07, -1.87, -1.68], "RPBE": [-1.83, -0.85, -0.65, -0.46]}, "agreement": "The functionals agree on the sign at 300 °C, where they differ by up to 1.22 eV, or 81% of its mean size."}}, "decomposition_in_the_gas": {"method": "Single points in Gaussian bases in our DFT code, on PBE0-D3(BJ) structures, for the single steps that a search with the learned potential OrbMol-v2 found likeliest. Saddles have transition-state theory's rates, and bonds that break without one a ceiling, from rejoining at every collision. The rates are for 10 Pa of the vapour in 100 Pa of N2, and are forward ones alone, so less is lost where the products rejoin. Surfaces, chains and routes of several steps aren't counted, and can be far faster. Against 5 measured rates of silanes' and aluminium alkyls' eliminations at high pressure, the rates were off by a mean factor of 18.1 in ωB97M-V, 19.8 in PBE0-D3(BJ) and 86.0 in r²SCAN-D4. As free-energy barriers, in ωB97M-V, 8 differences between them of over 0.2 eV (0.68 on average) were 29% off, and 100% had the right sign. So ωB97M-V missed our pass mark (tenfold, with differences under 50% off and 85% right in sign). No transition metal's rate was checked, nor the slowing at low pressure. These rates aren't in the simulation.", "RhCl3": {"fastest_at_400_°C": "RhCl3 → RhCl2 + Cl", "doubts": ["These are the rates of the route through single RhCl3 alone, and neither the vapour's rate nor a ceiling on it: at 300 °C it's mostly oligomers, which may decompose far faster by themselves.", "Some of these results are doubtful; see the notes after them."], "log10 of the calculated channels' forward rate per second at 200, 300 and 400 °C": {"ωB97M-V": [-12.2, -7.0, -3.5], "PBE0-D3(BJ)": [-12.3, -7.2, -3.6], "r²SCAN-D4": [-15.4, -9.7, -5.8], "ωB97M(2)": [-15.4, -9.7, -5.7], "CCSD(T)": [-13.5, -8.1, -4.4]}, "notes_on_the_results": {"doubts": ["The splitting of Rh2Cl6 isn't counted as decomposition. In ωB97M-V, under 0.1% of the formula units in 10 Pa are single RhCl3 at 100 °C, and 17.1% at 400 °C. The total lacks their reactions with each other, and the oligomers' own channels.", "The fastest channel, RhCl3 → RhCl2 + Cl, needs a change of spin, so its real rate may be lower by many powers of ten."]}}, "O2": {"fastest_at_400_°C": "O2 → 2 O", "log10 of a ceiling on the calculated channels' forward rate per second at 200, 300 and 400 °C": {"ωB97M-V": [-48.3, -38.7, -32.0], "PBE0-D3(BJ)": [-49.1, -39.4, -32.5], "r²SCAN-D4": [-51.4, -41.2, -34.1], "ωB97M(2)": [-47.9, -38.4, -31.7], "CCSD(T)": [-45.8, -36.6, -30.2]}}}}, "simulated_growth": {"about": "Simulated every 25 °C. Growth is the metal's atoms a nm² in the last cycle, and counts from 0.15. It's unlimited, as in chemical vapour deposition, if it's over 30 or if a dose of the precursor by itself still deposits over a quarter as much after 200 to 1,900 s of it, on the shared steps, which lack any traps or routes that this cycle's add. That deposit may then still be changing, by tenfold or more. What one reactant deposits otherwise is named at about that share, and etching is a net loss of the metal. Such rates assume an endless supply of gas. Self-limited growth needn't be saturated, since the cycle may clear the residues that stop a reactant by itself. A window is where growth is self-limited, the metal's share of the deposit is within 9 at.% of the film's, the precursor doesn't go on depositing with its residues, and no foreign solid is named. One is named only if it's favoured at the end of every dose (in unlimited growth, of the precursor's), among the elements and the incomplete set of compounds, nearly all binary, that were calculated. The face also has to hold over one atom a nm² of each of its foreign elements, even if only in whole ligands, so a solid may be favoured within a window too. Of several, the one that gains most for each of its atoms is named, though another may be more stable. All four functionals put every checked deposition from a halide, a carbonyl or RuO4 too far uphill, by about half of its enthalpy's mean size, so a lack of growth, or etching, may be false even where they agree.", "doubt": "RhO2 leaves as fast as its vapour pressure in the model allows at 350 to 400 °C in RPBE. That rate is an upper bound, and the pressure can be several powers of ten off, so any etching, onset or end of growth there is unsure. In rev-vdW-DF2, if it is as volatile as RhI3, RhCl3's dose is over 10,000 times its vapour pressure at 50 to 575 °C, so it would probably just condense there. The model doesn't let it, so any growth there may be false.", "rev-vdW-DF2": {"outcomes": {"50 to 350 °C": "no growth of Rh, with solid RhO2 favoured", "375 to 500 °C": "unlimited growth, with solid RhO2 favoured", "525 to 650 °C": "unlimited growth"}, "°C": [100, 150, 200, 250, 300, 350, 400], "Rh in a cycle": [0, 0, 0, 0, 0, 0.028, 29], "Rh from the precursor alone": [0, 0, 0.014, 0.25, 1.9, 11, 83], "at_350_°C_where_the_cycles_give_no_growth": {"left_on_each_nm2": {"O*": 12}, "most_limiting_step": "RhCl2* → RhCl* + Cl*, in the dose and purge of RhCl3. Its barrier on the bare face is 0.32 eV. Made ten times faster both ways, it raises the growth a few cycles later from 0.028 to 0.12, the most of 3 tried that pile up no residue. Over the last 20 of 200 more cycles the mean growth is 0.12 with that haste, and 0.028 without."}}, "r²SCAN+rVV10": {"outcomes": {"50 °C": "no growth of Rh", "75 to 150 °C": "no growth of Rh, with solid Rh2O3 favoured", "175 to 400 °C": "no growth of Rh, with solid RhO2 favoured", "425 to 450 °C": "unlimited growth, with solid RhO2 favoured", "475 to 600 °C": "unlimited growth, with solid Rh2O3 favoured", "625 to 650 °C": "unlimited growth"}, "°C": [100, 150, 200, 250, 300, 350, 400], "Rh in a cycle": [0, 0, 0, 0, 0, 0, 0.12], "Rh from the precursor alone": [0, 0, 0, 0.013, 0.33, 1.6, 4.5], "at_400_°C_where_the_cycles_give_no_growth": {"left_on_each_nm2": {"O*": 14}, "most_limiting_step": "2 Cl* → Cl2(g), in the dose and purge of RhCl3. Its barrier on the bare face is 5.01 eV. Made ten times faster both ways, it raises the growth a few cycles later from 0.12 to 0.29, the most of 3 tried that pile up no residue. Over the last 20 of 200 more cycles the mean growth is 0.29 with that haste, and 0.12 without."}}, "optB88-vdW": {"outcomes": {"50 to 350 °C": "no growth of Rh, with solid RhO2 favoured", "375 to 500 °C": "unlimited growth, with solid RhO2 favoured", "525 to 650 °C": "unlimited growth"}, "°C": [100, 150, 200, 250, 300, 350, 400], "Rh in a cycle": [0, 0, 0, 0, 0, 0.011, 23], "Rh from the precursor alone": [0, 0, 0.0075, 0.18, 1.3, 8.2, 54], "at_350_°C_where_the_cycles_give_no_growth": {"left_on_each_nm2": {"O*": 11}, "most_limiting_step": "RhCl2* → RhCl* + Cl*, in the dose and purge of RhCl3. Its barrier on the bare face is 0.31 eV. Made ten times faster both ways, it raises the growth a few cycles later from 0.011 to 0.049, the most of 3 tried that pile up no residue. Over the last 20 of 200 more cycles the mean growth is 0.049 with that haste, and 0.011 without."}}, "RPBE": {"outcomes": {"50 °C": "no growth of Rh", "75 to 300 °C": "no growth of Rh, with solid RhO2 favoured", "325 °C": "unlimited growth, with solid RhO2 favoured", "350 to 650 °C": "unlimited growth"}, "°C": [100, 150, 200, 250, 300, 350, 400], "Rh in a cycle": [0, 0, 0, 0, 0.064, 11, 120], "Rh from the precursor alone": [0.0055, 0.41, 2.0, 5.4, 40, 230, 960], "at_300_°C_where_the_cycles_give_no_growth": {"left_on_each_nm2": {"O*": 8.3}, "most_limiting_step": "RhCl2* → RhCl* + Cl*, in the dose and purge of RhCl3. Its barrier on the bare face is 0.29 eV. Made ten times faster both ways, it raises the growth a few cycles later from 0.064 to 0.19, the most of 3 tried that pile up no residue. Over the last 20 of 200 more cycles the mean growth is 0.19 with that haste, and 0.064 without."}}, "rev-vdW-DF2, if every adsorbate crowds every other": {"50 to 350 °C": "no growth of Rh, with solid RhO2 favoured", "375 to 500 °C": "unlimited growth, with solid RhO2 favoured", "525 to 650 °C": "unlimited growth"}, "rev-vdW-DF2, if a metal atom can join or leave the film with one halogen, as at a kink": {"50 to 350 °C": "no growth of Rh, with solid RhO2 favoured", "375 to 500 °C": "unlimited growth, with solid RhO2 favoured", "525 to 650 °C": "unlimited growth"}}, "one_simulated_cycle": {"about": "Cycle 3 of rev-vdW-DF2's simulation at 375 °C, on each nm². Only the largest amounts are given.", "doses": [{"dose": "RhCl3", "gases_given_off_less_taken_up": {"Cl2(g)": 6.0, "[RhCl3]2(g)": -1.9, "RhCl3(g)": -0.33, "O2(g)": 0.31}, "left_after_its_purge": {"O*": 9.2}}, {"dose": "O2", "gases_given_off_less_taken_up": {"O2(g)": -0.31, "Cl2(g)": 0.013}, "left_after_its_purge": {"O*": 9.8}}]}, "simulated_window_up_to_400_°C": {"rev-vdW-DF2": "none", "r²SCAN+rVV10": "none", "optB88-vdW": "none", "RPBE": "none", "agreement": "No functional has one.", "rev-vdW-DF2, if every adsorbate crowds every other": "none", "rev-vdW-DF2, if a metal atom can join or leave the film with one halogen, as at a kink": "none"}}